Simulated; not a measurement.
{"formula": "In2AsP", "space_group": "P-4m2", "property": "Seebeck coefficient against doping and temperature", "of": {"carriers": "electrons"}, "method": {"name": "Boltzmann equation at a constant relaxation time, on HSE06's bands with spin–orbit coupling, as our own script fitted them to its levels and r²SCAN's", "program": "The DFT code and BoltzTraP2 26.3.1", "known_error": "In our tests on 16 doped crystals with gaps under 1 eV in r²SCAN, it missed 66 measured coefficients by 20 μV/K in the median, and nine in ten by under 70."}, "notes": ["BoltzTraP2 interpolated the bands from 178 k-points that symmetry leaves distinct, and misses further points near the edges by about 1 meV.", "Each mass is that of one parabolic band with as many electrons and the same conductivity or Seebeck coefficient.", "The values without an axis are for grains of all orientations side by side.", "While one sign of carrier conducts, the coefficient depends on how the relaxation time changes with energy, and not on its length. The second set of values has scattering in proportion to the density of states, which in doped crystals missed measurements by more, nearly always falling short, and sometimes had the wrong sign.", "The highest power factor is sought among the dopings of 10¹⁷ to 10²¹ per cm³ that give the coefficient the carriers' own sign, and leave the Fermi level within 0.5 eV of the gap.", "Doping only moves the Fermi level in the static crystal's bands, which is crude at 10²¹ per cm³. Phonon drag and polarons are left out, and whether the crystal can be so doped or so heated isn't calculated."], "caution": "Some of these results are doubtful; see the notes after them.", "structure": {"cell": {"a": 4.231, "c": 5.98}, "sites": [["In", "2g", 0, 0.5, 0.2578], ["As", "1a", 0, 0, 0], ["P", "1c", 0.5, 0.5, 0.5]], "relaxed_in": "r²SCAN+rVV10", "starting_structure": "a calculated one from the Materials Project"}, "values": {"net_doping_per_cm3": [1e+18, 1e+19, 1e+20, 1e+21], "seebeck_coefficient_microvolt_per_K": {"300 K": [-144, -44, null, null], "600 K": [-229, -86, null, null], "900 K": [-285, -125, null, null]}, "seebeck_coefficient_with_scattering_by_density_of_states_microvolt_per_K": {"300 K": [-96, -13, null, null], "600 K": [-166, -34, null, null], "900 K": [-216, -59, null, null]}, "seebeck_coefficient_by_axis_microvolt_per_K": {"a": {"300 K": [-144, -44, null, null], "600 K": [-228, -86, null, null], "900 K": [-285, -125, null, null]}, "c": {"300 K": [-144, -45, null, null], "600 K": [-229, -87, null, null], "900 K": [-286, -126, null, null]}}, "conductivity_over_relaxation_time_1e18_per_ohm_m_s": {"300 K": [0.43, 3.2, null, null], "600 K": [0.39, 3.0, null, null], "900 K": [0.34, 2.9, null, null]}, "conductivity_over_relaxation_time_by_axis_1e18_per_ohm_m_s": {"a": {"300 K": [0.43, 3.2, null, null], "600 K": [0.39, 3.0, null, null], "900 K": [0.35, 2.9, null, null]}, "c": {"300 K": [0.43, 3.2, null, null], "600 K": [0.38, 3.0, null, null], "900 K": [0.34, 2.8, null, null]}}, "undoped_seebeck_coefficient_microvolt_per_K": {"600 K": -515, "900 K": -326}, "undoped_seebeck_coefficient_with_scattering_by_density_of_states_microvolt_per_K": {"600 K": -662, "900 K": -429}, "undoped_seebeck_coefficient_by_axis_microvolt_per_K": {"a": {"600 K": -514, "900 K": -324}, "c": {"600 K": -519, "900 K": -329}}, "undoped_conductivity_over_relaxation_time_1e18_per_ohm_m_s": {"600 K": 0.0012, "900 K": 0.031}, "undoped_conductivity_over_relaxation_time_by_axis_1e18_per_ohm_m_s": {"a": {"600 K": 0.0012, "900 K": 0.031}, "c": {"600 K": 0.0012, "900 K": 0.031}}, "undoped_carriers_of_each_sign_per_cm3": {"600 K": 2600000000000000.0, "900 K": 7.6e+16}, "fermi_level_above_the_conduction_band_bottom_eV": {"300 K": [0.05, 0.24, null, null], "600 K": [0.01, 0.22, null, null], "900 K": [-0.05, 0.2, null, null]}, "conductivity_mass_in_electron_masses": {"300 K": [0.065, 0.089, null, null], "600 K": [0.073, 0.093, null, null], "900 K": [0.082, 0.099, null, null]}, "seebeck_mass_in_electron_masses": {"300 K": [0.058, 0.069, null, null], "600 K": [0.061, 0.07, null, null], "900 K": [0.066, 0.074, null, null]}, "highest_power_factor_over_relaxation_time_1e10_W_per_m_K2_s": {"300 K": 0.9, "600 K": 2.5, "900 K": 4.5}, "doping_at_that_power_factor_per_cm3": {"300 K": 1e+18, "600 K": 4e+18, "900 K": 9e+18}, "seebeck_coefficient_at_that_power_factor_microvolt_per_K": {"300 K": -130, "600 K": -135, "900 K": -132}, "gap_of_these_bands_eV": 0.81}, "ground_state": {"method": "r²SCAN+rVV10", "program": "dft", "energy_above_hull_meV_per_atom": 5, "magnetic_order": "none"}, "notes_on_the_results": {"notes": ["The bands are r²SCAN's, corrected by a fit to HSE06's own levels at 63 k-points. Near the edges the fit misses a point that is left out of it by about 1 meV, on average.", "The bands have a gap of 0.81 eV, against a gap of 0.52 eV in r²SCAN with spin–orbit coupling.", "Within 0.3 eV of their bottom, the conduction bands have minima at Γ (one valley).", "The undoped values hang on the gap, and the coefficient above all on the assumption that electrons and holes have the same relaxation time. At 600 and 900 K they hold only for a perfect crystal, since a real one's defects can outnumber so few carriers. At 300 K the gap is too wide for the sums to give them.", "A null Seebeck coefficient at one doping is where the Fermi level would lie over 0.5 eV beyond the gap, which wasn't calculated.", "The remaining notes are on the crystal's structure and ground state.", "At its size, the gap in r²SCAN+rVV10 is typically 20 to 40% too narrow, by our tests, and can be under half the real one."]}, "run_times": {"this_property": ["r²SCAN single point, 2 runs (4 atoms): 4 s (96 k-points) and 6 s (392 k-points) on 4 vCPUs (AMD EPYC).", "r²SCAN single point with band energies, 2 runs (4 atoms, 216 k-points): 6 s (bands at 3 k-points) and 10 s (bands at 123 k-points) on 4 vCPUs (AMD EPYC).", "r²SCAN+SOC single point with band energies, 3 runs (4 atoms, 245 k-points): from 11 s (bands at 15 k-points) to 15 s (bands at 16 k-points) on 4 vCPUs (AMD EPYC), summing to 40 s.", "r²SCAN+SOC single point with band energies, 2 runs (4 atoms, 245 k-points): 8 s (bands at 79 k-points) and 10 s (bands at 99 k-points) on 16 vCPUs (AMD EPYC).", "Gaussian-process model of a hybrid's correction to the bands, 3 runs: 1 to 2 s each on 4 vCPUs (AMD EPYC), summing to 4 s.", "HSE06+SOC single point with band energies, 2 runs (4 atoms, 64 k-points, light settings): 45 s (bands at 20 k-points) and 66 s (bands at 28 k-points) on 16 vCPUs (AMD EPYC).", "BoltzTraP2, band interpolation and Boltzmann transport (4 atoms, 10 bands, 178 irreducible k-points): 14 s on 4 vCPUs (AMD EPYC).", "BoltzTraP2, band interpolation and search for valleys (4 atoms, 10 bands, 178 irreducible k-points): 16 s on 4 vCPUs (AMD EPYC).", "Together these used 41 vCPU-minutes."]}}